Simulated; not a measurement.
{"subject": "Diffusion of one Sb adatom on Fe(110)", "series": ["Adatoms on Fe(110), in which the adatom changes", "Sb adatoms on metals' bcc (110) faces, in which the substrate's metal changes"], "substrate": "The cell has Fe₆₄ and one adatom, in 9.91 × 9.91 Å at 109°, and is 21.6 Å high. It was cut from the bcc crystal (a = 2.861 Å in RPBE), with close-packed rows along x, and its lowest 32 atoms are held. In RPBE the slab's moments of over 0.3 μB are all parallel. The clean slab was relaxed in each semilocal method, also from one random shake, which found nothing lower by over 0.02 eV. No other reconstruction was tried, whatever the real face does.", "method": {"RPBE": "Plane-wave PAW in the DFT code, with a cutoff of 420 eV (the middle of a smooth one), 3 × 3 k-points centred on Γ, Gaussian smearing of 0.15 eV extrapolated to zero, and a dipole correction. Spin is collinear, with a free moment. Each site and saddle is converged to 0.03 eV/Å on DFT's own forces, and each saddle's DFT curvature along its path is negative or nearly zero, unless a doubt says otherwise. Forces had an SCF tolerance of 1e-6 eV an atom, which is looser than the default. Each energy had the default, and the program's search for lower electronic states. In a magnetic slab that search keeps the order of the slab's moments.", "r²SCAN+rVV10": "Converged in the same way at its own lattice constant (-0.2%), with a cutoff of 510 eV. Its points began at RPBE's, and it had no search of its own for other sites or paths.", "search": "The learned potential PET-OMat-S v1.0.0, corrected to this case's 10 RPBE points, proposed the structures. From 6 unlike places it found 1 site and traced 2 paths between sites, and 2 exchanges with one surface atom, of which DFT followed the lowest if it came within about 0.6 eV of the hops. Every energy here is DFT's, but which sites a saddle joins, and the stability of each point in other directions, rest on that corrected potential. An exchange that DFT didn't follow can still end far below the adatom's lowest site.", "left_out": "The energies have no zero-point or thermal part, and no spin–orbit coupling. The cell is neutral, and the surface has no defects but those named."}, "known_errors": ["Against 87 measured barriers on flat faces, mostly of metals, r²SCAN+rVV10's median error is 26% (0.08 eV), more often too high than too low, which misses our mark of 20%. Between cases that share an adatom or a substrate and differ by over 0.1 eV, it has the right order in 169 of 186 pairs, with a mean error of 47% of the mean difference. The measurements have errors too, and those of different laboratories sometimes differ severalfold. On the 67 that all three have, the median errors are 25% in r²SCAN+rVV10, 26% in PBEsol and 19% in RPBE.", "Against 26 measured adsorption energies of metal atoms, nearly all on metals, r²SCAN+rVV10's median error is 26% (0.53 eV; always guessing the measured median gives 15%), and it binds too strongly in 21. That misses our mark of 10%.", "A harder search from other starts, begun on another potential, was made for 24 random cases of this sort. It changed none of 31 barriers by over 0.03 eV, and 2 more had a value in only one of the searches. Rearranged structures are only met by chance, and it met one over 0.1 eV below the usual search's lowest in 1 of those cases. In one its lowest site was 1.6 eV (20%) higher.", "In 15 random cases on flat metals, two more layers with a finer k-mesh and more vacuum changed barriers by a mean of 0.01 eV (2% of their mean size) and at most 0.03 eV, and adsorption energies by a mean of 0.04 eV (1% or less of their mean size) and at most 0.14 eV. In 1 case the larger cell gave no barrier. In one more the two cells' lowest sites were unlike structures, 2.8 eV apart.", "In 11 random cases on flat metals, a wider cell changed barriers by a mean of 0.01 eV (3% of their mean size) and at most 0.07 eV, and adsorption energies by a mean of 0.04 eV (1% of their mean size) and at most 0.11 eV. In one more the two cells' lowest sites were unlike structures, 1.1 eV apart."], "meanings": "An adsorption energy is from the clean slab and the free atom, and is negative where the atom binds. A barrier for hopping is the highest saddle on the lowest route that was found from the adatom's lowest site to a copy of it, less that site's energy. A structure counts as rearranged, and not as a site, if an atom of the slab has left its place, or if the adatom lies over 2 Å below where it would touch the slab from above (by covalent radii).", "energies_eV": {"barrier for hopping, in the easiest direction": {"RPBE": 0.255, "r²SCAN+rVV10": 0.307}, "adsorption energy": {"RPBE": -3.76, "r²SCAN+rVV10": -4.48}}, "rates_per_second": {"about": "At 25, 100, 250 and 400 °C, for crossing one copy of that saddle from the site that its barrier counts from, by transition-state theory with no tunnelling or recrossing. Every method takes RPBE's prefactors, which treat the adatom alone, on a held slab, as a quantum harmonic oscillator. The prefactors haven't been checked against measurements, and an error of 0.1 eV in a barrier changes a rate 49-fold at 25 °C and 5.6-fold at 400 °C.", "hopping, in the easiest direction": {"prefactor": "1.6e12, 1.6e12, 1.6e12, 1.6e12 (from vibrations of 1.6, 2.5 and 4.5 THz at the site, and 2.3 and 4.7 THz across the saddle)", "RPBE": "8.1e7, 5.9e8, 5.8e9, 2.0e10", "r²SCAN+rVV10": "1.1e7, 1.2e8, 1.8e9, 8.3e9"}}, "routes_in_RPBE": {"barrier for hopping, in the easiest direction": "Routes of this height span the whole plane. On the corrected potential one of them has 1 move, of 2.5 Å, and advances by (-0.8, 2.3) Å."}, "sites_and_saddles_in_RPBE": {"lowest site": {"place": "a long bridge (the lattice's own site)", "nearest_neighbours_A": "2 Fe at 2.55, 2 Fe at 2.80", "height_over_the_clean_slab's_outermost_atom_A": 2.01, "most_displaced_atom_of_the_slab": "Fe, by 0.10 Å", "adatom's_Bader_charge_e": -0.12, "adatom's_Hirshfeld_moment_muB_along_the_top_layer's": -0.19, "change_in_the_work_function_eV": -0.04, "atoms_around_the_adatom_A": "Sb 0.00 0.00 0.00; Fe 0.88 1.24 -2.05; Fe -0.88 -1.24 -2.05; Fe -1.62 1.15 -1.97; Fe 1.62 -1.15 -1.97; Fe 0.00 0.00 -4.04; Fe 0.01 3.52 -2.01; Fe -3.31 -1.18 -2.01; Fe 3.31 1.18 -2.01; Fe 0.00 -3.52 -2.01"}, "saddle of the hop": {"energy_over_the_lowest_site_eV": 0.255, "place": "a short bridge", "nearest_neighbours_A": "2 Fe at 2.52", "height_over_the_clean_slab's_outermost_atom_A": 2.06, "most_displaced_atom_of_the_slab": "Fe, by 0.12 Å", "adatom's_Bader_charge_e": -0.1, "adatom's_Hirshfeld_moment_muB_along_the_top_layer's": -0.2, "change_in_the_work_function_eV": -0.06, "adatom's_rough_share_of_the_motion_along_the_path": 0.97, "atoms_around_the_adatom_A": "Sb 0.00 0.00 0.00; Fe -1.31 -0.02 -2.15; Fe 1.31 0.01 -2.15; Fe 0.42 2.29 -1.98; Fe -0.42 -2.30 -1.98; Fe -2.07 2.32 -2.05; Fe 2.07 -2.32 -2.05"}}, "clean_surface": {"work_function_eV": {"RPBE": 4.62, "r²SCAN+rVV10": 4.99}, "top_layer's_d_band_centre_from_the_Fermi_level_eV": {"RPBE": {"Fe": -0.7}}, "largest_Hirshfeld_moment_of_an_atom_muB": {"RPBE": 2.73, "r²SCAN+rVV10": 2.88}}, "free_atom": {"moment_muB": {"RPBE": 3.0, "r²SCAN+rVV10": 3.0}}, "run_times": ["r²SCAN+rVV10 relaxation of a bulk metal in the DFT code (1 atoms): 10 s on 8 vCPUs (AMD EPYC).", "r²SCAN+rVV10 relaxation of a clean slab (64 atoms): 313 s on 16 vCPUs (AMD EPYC).", "RPBE relaxation of a bulk metal in the DFT code (1 atoms): 7 s on 8 vCPUs (AMD EPYC).", "RPBE relaxation of a clean slab, 2 runs (64 atoms): 170 to 349 s each on 16 vCPUs (Intel Xeon).", "search for sites and paths on the learned potential PET-OMat-S v1.0.0 (65 atoms): 145 s on 8 vCPUs (AMD EPYC).", "RPBE single points that steer the search in the DFT code, 3 runs (65 atoms): 10 to 19 s each on one H100.", "search for sites and paths on the learned potential PET-OMat-S v1.0.0, corrected to the DFT points so far, 2 runs (65 atoms): 84 to 233 s each on 8 vCPUs (AMD EPYC, Intel Xeon).", "RPBE points that settle a minimum, and its search for lower states, in the DFT code (65 atoms): 26 s on one H100.", "RPBE points that settle a saddle, and its search for lower states, in the DFT code (65 atoms): 30 s on one H100.", "RPBE single point of a clean slab, with the search for lower states, in the DFT code (64 atoms): 142 s on 16 vCPUs (AMD EPYC).", "RPBE states of a free atom in the DFT code (1 atoms): 14 s on 8 vCPUs (AMD EPYC).", "RPBE single points for the adatom's vibrations in the DFT code, 2 runs (65 atoms): 27 to 36 s each on one H100.", "r²SCAN+rVV10 single point of a clean slab, with the search for lower states, in the DFT code (64 atoms): 958 s on 16 vCPUs (Intel Xeon).", "r²SCAN+rVV10 states of a free atom in the DFT code (1 atoms): 122 s on 8 vCPUs (AMD EPYC).", "r²SCAN+rVV10 points that settle a minimum, and its search for lower states, in the DFT code (65 atoms): 33 s on one H100.", "r²SCAN+rVV10 points that settle a saddle, and its search for lower states, in the DFT code (65 atoms): 42 s on one H100."]}